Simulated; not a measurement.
{"formula": "Ga4SnSb2Te", "space_group": "I-42m", "property": "infrared spectrum", "method": {"name": "r²SCAN+rVV10, from the harmonic vibrations at Γ and the Born charges, with the response to a field in r²SCAN", "program": "dft", "known_error": "In our tests of r²SCAN on 200 measured infrared and Raman lines of 41 crystals, half of the frequencies were within 1.6% and nine in ten within 7%, soft ones worst, but no intensity was compared with a measurement."}, "notes": ["By symmetry, the optical modes are 2A1 + 2B1, seen in Raman spectra alone; 4B2 + 6E, seen in both Raman and infrared spectra; and A2, seen in neither.", "Only a few kinds of bond are examined in naming a mode's motion, so it may also stretch others.", "The lines are at their harmonic, transverse frequencies. Stability away from Γ wasn't calculated. Intensities are areas, averaged over directions and for a mole of the formula as it's written. A relative one has the largest as 100, and is null where symmetry forbids the line. Brackets give the direction of the field that is absorbed. Only the main shares of the kinetic energy are given.", "The remaining notes are on the crystal's structure and ground state.", "The ground state's two gaps alone don't show whether spin–orbit coupling has inverted the bands.", "Without spin–orbit coupling, a narrow gap in r²SCAN+rVV10 of a compound of Sb, Te, Hg or Tl can be too wide as well as too narrow.", "With spin–orbit coupling a gap in r²SCAN+rVV10 is usually too narrow, unless the bands are inverted, so it needn't be nearer the real one than the gap without."], "caution": "Some of these results are doubtful; see the notes after them.", "structure": {"cell": {"a": 6.131, "c": 12.32}, "sites": [["Ga", "8i", 0.2408, 0.2408, 0.1265], ["Sn", "2a", 0, 0, 0], ["Sb", "4d", 0, 0.5, 0.25], ["Te", "2b", 0, 0, 0.5]], "relaxed_in": "r²SCAN+rVV10", "starting_structure": "a calculated one from the Alexandria database"}, "values": {"infrared_active_lines": 10, "strongest_line_cm-1": 214, "its_intensity_km_per_mol": 247, "total_intensity_km_per_mol": 842, "highest_polar_longitudinal_frequency_cm-1": 244, "lines": [{"frequency_cm-1": 52, "symmetry": "E (⊥ c)", "relative_intensity": 0, "raman_active": true, "kinetic_energy": "Ga 43%, Sb 29%"}, {"frequency_cm-1": 74, "symmetry": "E (⊥ c)", "relative_intensity": 0, "raman_active": true, "kinetic_energy": "Ga 48%, Sb 23%, Sn 19%"}, {"frequency_cm-1": 76, "symmetry": "B1", "relative_intensity": null, "raman_active": true, "kinetic_energy": "Sb 62%, Ga 38%"}, {"frequency_cm-1": 79, "symmetry": "B2 (∥ c)", "relative_intensity": 4, "raman_active": true, "kinetic_energy": "Ga 38%, Sn 34%, Te 27%"}, {"frequency_cm-1": 130, "symmetry": "E (⊥ c)", "relative_intensity": 29, "raman_active": true, "kinetic_energy": "Te 40%, Sb 38%, Sn 18%"}, {"frequency_cm-1": 139, "symmetry": "B2 (∥ c)", "relative_intensity": 13, "raman_active": true, "kinetic_energy": "Te 52%, Sb 25%", "motion": "stretches Ga–Te"}, {"frequency_cm-1": 166, "symmetry": "A1", "relative_intensity": null, "raman_active": true, "kinetic_energy": "Ga 100%", "motion": "stretches Ga–Te"}, {"frequency_cm-1": 180, "symmetry": "E (⊥ c)", "relative_intensity": 44, "raman_active": true, "kinetic_energy": "Ga 46%, Sb 30%, Te 19%", "motion": "stretches Ga–Te and Ga–Sb"}, {"frequency_cm-1": 180, "symmetry": "A2", "relative_intensity": null, "raman_active": false, "kinetic_energy": "Ga 100%", "motion": "stretches Ga–Sb"}, {"frequency_cm-1": 182, "symmetry": "B2 (∥ c)", "relative_intensity": 64, "raman_active": true, "kinetic_energy": "Ga 47%, Sb 36%"}, {"frequency_cm-1": 207, "symmetry": "B1", "relative_intensity": null, "raman_active": true, "kinetic_energy": "Ga 62%, Sb 38%", "motion": "stretches Ga–Sb"}, {"frequency_cm-1": 210, "symmetry": "A1", "relative_intensity": null, "raman_active": true, "kinetic_energy": "Ga 100%"}, {"frequency_cm-1": 214, "symmetry": "E (⊥ c)", "relative_intensity": 100, "raman_active": true, "kinetic_energy": "Ga 60%, Sb 37%", "motion": "stretches Ga–Sb"}, {"frequency_cm-1": 232, "symmetry": "E (⊥ c)", "relative_intensity": 55, "raman_active": true, "kinetic_energy": "Ga 62%, Sn 27%"}, {"frequency_cm-1": 241, "symmetry": "B2 (∥ c)", "relative_intensity": 33, "raman_active": true, "kinetic_energy": "Ga 64%, Sn 28%"}]}, "ground_state": {"method": "r²SCAN+rVV10", "program": "dft", "energy_above_hull_meV_per_atom": 21, "magnetic_order": "none"}, "notes_on_the_results": {"notes": ["The Born charges, as means over directions and each element's atoms, are 1.68 for Ga, −0.28 for Sn, −1.75 for Sb and −2.96 for Te. A line's dipole needn't follow from the mean Born charges, since their principal values run from 1.28 to 1.95 for Ga.", "Spin–orbit coupling may invert the bands, and these values, which leave it out, could then be far off."]}, "run_times": {"this_property": ["r²SCAN+rVV10 finite-difference Γ-point phonons with their ground state (8 atoms, 200 k-points): 2.5 min on 16 vCPUs (AMD EPYC).", "r²SCAN DFPT permittivity and Born charges with their ground state (8 atoms, 200 k-points, further k-points of its own for the field's response): 2.6 min on 16 vCPUs (Intel Xeon).", "Together these used 81 vCPU-minutes."]}}